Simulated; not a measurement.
{"formula": "SiC", "space_group": "R3m", "property": "point defect", "of": {"defect": "P on Si's site", "site": ["Si", "3a", 0, 0, 0.4584]}, "method": {"name": "HSE06 supercell at one k-point, with the atoms held where r²SCAN left them after a search in PBEsol, and corrected for its size", "program": "VASP 6.6.1, with our DFT code for the band gap and the permittivities, and pydefect 0.10.1 for the correction"}, "notes": ["Only the nearest neighbours are listed, so longer bonds may be left out.", "The remaining notes are on the crystal's structure and ground state.", "The gap in r²SCAN is typically 20 to 30% too narrow, by our tests."], "caution": "Some of these results are doubtful; see the notes after them.", "structure": {"cell": {"a": 3.079, "c": 60.41}, "sites": [["Si", "3a", 0, 0, 0], ["Si", "3a", 0, 0, 0.0834], ["Si", "3a", 0, 0, 0.2083], ["Si", "3a", 0, 0, 0.2917], ["Si", "3a", 0, 0, 0.4584], ["Si", "3a", 0, 0, 0.5833], ["Si", "3a", 0, 0, 0.7084], ["Si", "3a", 0, 0, 0.8333], ["C", "3a", 0, 0, 0.0312], ["C", "3a", 0, 0, 0.1146], ["C", "3a", 0, 0, 0.2395], ["C", "3a", 0, 0, 0.3229], ["C", "3a", 0, 0, 0.4896], ["C", "3a", 0, 0, 0.6147], ["C", "3a", 0, 0, 0.7397], ["C", "3a", 0, 0, 0.8646]], "relaxed_in": "r²SCAN", "starting_structure": "a measured one from the Crystallography Open Database"}, "values": {"host_band_gap_eV": 2.61, "stable_charges": [1, 0], "transition_levels": [{"charges": "+1/0", "above_valence_band_eV": 2.54, "below_conduction_band_eV": 0.07, "kind": "shallow donor"}]}, "measured": ["Measured on SiC (6H, P63mc): defect level below the conduction band 81.8 meV (for P, donor, one of three levels).", "Measured on SiC (6H, P63mc): defect level below the conduction band 110 meV, or 0.11 eV (for P, donor, cubic sites, electrical measurements).", "Measured on SiC (6H, P63mc): defect level below the conduction band 91.5 meV (for P, donor, one of three levels).", "Measured on SiC (6H, P63mc): defect level below the conduction band 0.11 eV (for P, donor, cubic sites, electrical measurements).", "Measured on SiC (4H, P63mc): defect level below the conduction band 93 meV (for P, 300 K, donor, cubic site).", "Measured on SiC (phase not stated): defect level below the conduction band 60 meV (for P, donor, hexagonal site)."], "ground_state": {"method": "r²SCAN", "program": "our DFT code", "energy_above_hull_meV_per_atom": 0, "magnetic_order": "none"}, "notes_on_the_results": {"notes": ["Charges from +1 to −1 were calculated, in a supercell of 144 atoms whose images lie 9.2 Å apart. There, at one mean-value k-point, away from Γ, VASP relaxed twelve defect structures with PBEsol, and then, with r²SCAN, the best at each charge that the defect held. A relaxation stops, often at its first step in the second functional, once it is predicted to gain under 4 meV more in the first or 8 meV in the second, and that gain is counted. One that runs out of steps may have up to 50 meV left. The size correction (after Kumagai and Oba) uses a static permittivity of 9.8 to 10.1 by axis. Of three sites it is on the one that is lowest at a charge of +1, by 0.02 and 0.07 eV in PBEsol. Its other charges were started only there, and on another site its levels may differ. Of the eight sites that Si has, only three were calculated.", "VASP then ran HSE06 on two of the defect's structures and on the perfect cell, with the atoms held. Those are the states that were stable in r²SCAN or might become so, and the hybrid hasn't tested any other charge. The valence-band top is the perfect cell's highest level, moved by r²SCAN's step from its k-point to the true top, and the gap of 2.6 eV is HSE06's by our DFT code.", "As the Fermi level rises through the gap, the defect's charge goes from +1 to 0. (+1/0) is shallow: no deeper state of its electron was found, and a hydrogen-like model with a calculated band mass of 0.47 free-electron masses binds it by roughly 0.065 eV. No negative state was found to be stable in the gap.", "Counting from the valence-band top, the study from r²SCAN's energies, in the same gap, has (+1/0) shallow, about 0.065 eV from the conduction-band bottom by a hydrogen-like model.", "At a charge of +1, it has 4 C at 1.82 Å, where Si had 4 C at 1.89 Å.", "At a charge of −1 the extra electrons spread widely from each of the search's usual starting structures that settled in PBEsol, whose conduction band lies too low. So four distorted starting structures were relaxed again at a k-point where that band lies 0.54 eV higher. None gave a settled structure with those electrons localised in the gap. A DX centre isn't ruled out.", "A shallow level's depth isn't the hybrid's own, since the model takes its mass and permittivity from the study in r²SCAN. HSE06 often makes so wide a gap too narrow, by a few tenths of an eV or, in the widest, by over 2 eV, so levels may lie further from one edge or both than is given, and one just inside the true gap may be missed."], "on_the_method": {"known_error": "Twenty donors' levels were 0.13 eV from measured ones on average, but the eight deeper than 0.1 eV were 0.3 off and the worst 1.2."}}, "run_times": {"this_property": ["Our DFT code, r²SCAN single point (16 atoms, 64 k-points): 6 s on 4 vCPUs (Intel Xeon 6975P-C).", "Our DFT code, HSE06 single point with band energies (16 atoms, 64 k-points, bands at 1 k-point): 32 s on 16 vCPUs (Intel Xeon).", "Our DFT code, r²SCAN single point with band energies (16 atoms, 121 k-points, bands at 4 k-points): 5 s on 4 vCPUs (AMD EPYC 9R45).", "Our DFT code, r²SCAN DFPT Γ-point phonons, permittivity and Born charges with their ground state (16 atoms, 64 k-points, further k-points of its own for the field's response): 25 s on 16 vCPUs (AMD EPYC).", "pydefect, finite-size charge corrections, 12 runs: 2 to 4 s each on 4 vCPUs (AMD EPYC), summing to 34 s.", "Its runs, timed or not, include those on the perfect crystal, and the semilocal search for the defect's structures."]}}